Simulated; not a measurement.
{"material": "amorphous Ta₀.₇Ca₀.₃O₁.₂₅N₀.₅₃ on monolayer MoS₂", "family": "amorphous insulators on monolayer channels", "design": {"channel": "MoS2", "host": "Ta", "guest": "Ca", "share": 0.3, "nitrogen": 0.3}, "what": "one periodic stack of amorphous Ta₀.₇Ca₀.₃O₁.₂₅N₀.₅₃ and monolayer MoS₂, with two interfaces", "formula": "Ca12Mo12Ta28H8N22O53S24", "method": "A stack is periodic, with one perfect trigonal prismatic sheet of 12 formula units between the two faces of a film of the insulator. The film was melted and quenched alone by the learned potential PET-MAD, with every mass set to 25 u, and four hydrogens on each face, which extra anions balance (two H₂O in an oxide). Restraints kept it within 21 Å, the anions apart, and each hydrogen on an anion near its face. That potential, with D3's dispersion, laid the sheet on the film and set the stack's height. Then r²SCAN+rVV10 relaxed its atoms for up to about eight steps at Γ, and r²SCAN at one other k-point lined up the sheet and the film's middle by the potentials at their atoms. The insulator's edges are medians over 6 cells of the glass alone, which PET-MAD quenched and r²SCAN relaxed. They are from PBE0 with 1/ε∞ of exact exchange, in one snapshot of PET-MAD's zero-point and 300 K vibrations. The sheet is cut from the 2H crystal, as r²SCAN+rVV10 relaxes that. Its edges are the free sheet's in HSE06, each moved as spin–orbit coupling moves r²SCAN's. The code is our DFT code, but for the crystal, the spin–orbit shifts and the glass's ε∞, which are VASP's.", "check_against_measurements": {"summary": "This method failed its check, against 20 barriers for holes by photoemission on MoS₂ and WS₂ of one or more layers. A change of insulator was 1.31 eV off (root mean square), where 0.5 was allowed and predicting no change gives 1.28. The values were 1.0 eV off, and the worst, one each of TiO₂ and ZnO, 2.5 eV. Three changes of channel on silica were 0.95 eV off, against 0.57. Six conduction edges by internal photoemission were from 0.4 eV too low to 1.4 eV too high. These figures are from before hydrogen was tethered to the anions in the melt. The channel's gap, which the barrier for electrons subtracts, is unchecked, as are the density, the permittivity and the bonds.", "properties": {}}, "caveats": ["The barriers rest on the dipoles of the film's faces, which the potential and the assumed amount of hydrogen set, and the standard errors leave that out. The potential feels no long-range field, and nothing keeps a film unpolarised. So a stack's barriers are for the film's middle, between faces whose own can differ by 2 eV. An insulator that is grown on a sheet may meet it quite differently, and its screening of the sheet's gap isn't included.", "A stack has a gap if r²SCAN gives it over 0.3 eV at its one k-point. The others are averaged in, and the mean is unsound if they are the majority.", "By our own rule, a cell is partly crystallised if its cations' strongest Bragg peak is over half a perfect crystal's. Glassy ones have 0.15 to 0.4 of it, and some lie between.", "The hybrid's gaps of these glasses can miss those of real films by about 2 eV either way. Silica's is 9.9 eV against a measured 8.9 (Afanas'ev and Stesmans, 2000).", "The quick quench leaves defects in some films, such as molecules of water, or silicon with under four anions."], "this_stack": {"electron_barrier_ev": 1.955, "hole_barrier_ev": 0.153, "r2scan_gap_at_one_k_point_ev": 1.502}, "mean_of_all_stacks": {"electron_barrier_ev": 1.425, "hole_barrier_ev": 0.685, "percent_with_a_gap": 100.0}, "partly_crystallised": false, "strongest_bragg_peak_of_the_cations": 0.324, "closest_pair_across_without_hydrogen": {"atoms": "S–O", "angstrom": 2.93}, "hydrogens_on_no_anion": 0, "oxygens_with_two_or_more_hydrogens": 0, "quench_ps": 14.7, "structure_from_learned_potential": {"lattice_angstrom": [[11.0, 0.0, 0.0], [-5.5, 9.526, 0.0], [0.0, 0.0, 26.167]], "sites_fractional": [["Mo", 0.1873, 0.6606, 0.0589], ["S", 0.8543, 0.3284, 0.9994], ["S", 0.854, 0.3259, 0.1185], ["Mo", 0.3548, 0.9929, 0.0585], ["S", 0.0203, 0.6599, 0.9999], ["S", 0.0222, 0.6619, 0.1188], ["Mo", 0.1882, 0.1604, 0.0576], ["S", 0.8543, 0.826, 0.9994], ["S", 0.8546, 0.8276, 0.1182], ["Mo", 0.3541, 0.4946, 0.0581], ["S", 0.0201, 0.16, 0.9988], ["S", 0.0219, 0.1598, 0.1166], ["Mo", 0.5209, 0.827, 0.059], ["S", 0.1867, 0.4945, 0.999], ["S", 0.1872, 0.4938, 0.1179], ["Mo", 0.5221, 0.3274, 0.0587], ["S", 0.1874, 0.9924, 0.999], ["S", 0.1876, 0.9943, 0.1173], ["Mo", 0.688, 0.66, 0.0591], ["S", 0.3557, 0.3282, 0.9987], ["S", 0.3538, 0.3285, 0.117], ["Mo", 0.8539, 0.9927, 0.0584], ["S", 0.5221, 0.6614, 0.9993], ["S", 0.5203, 0.6602, 0.1182], ["Mo", 0.6891, 0.1602, 0.0582], ["S", 0.3543, 0.8263, 0.9993], ["S", 0.3544, 0.8273, 0.1181], ["Mo", 0.8547, 0.4938, 0.0597], ["S", 0.5216, 0.1605, 0.9995], ["S", 0.5242, 0.16, 0.1169], ["Mo", 0.0206, 0.8264, 0.0588], ["S", 0.6898, 0.4933, 0.0003], ["S", 0.687, 0.4933, 0.1188], ["Mo", 0.0203, 0.327, 0.0585], ["S", 0.6874, 0.9925, 0.9993], ["S", 0.6885, 0.9945, 0.1181], ["O", 0.6639, 0.1937, 0.5284], ["Ta", 0.2323, 0.5697, 0.7388], ["O", 0.11, 0.1504, 0.474], ["Ta", 0.8961, 0.8042, 0.3557], ["O", 0.1938, 0.9017, 0.5771], ["Ta", 0.3363, 0.351, 0.7492], ["Ta", 0.0255, 0.2428, 0.7399], ["O", 0.039, 0.9155, 0.3068], ["O", 0.8203, 0.7075, 0.4244], ["O", 0.453, 0.0112, 0.7838], ["Ta", 0.7762, 0.4403, 0.3058], ["O", 0.7125, 0.0761, 0.3273], ["O", 0.1186, 0.1441, 0.5883], ["O", 0.2505, 0.9989, 0.8594], ["O", 0.6519, 0.9038, 0.2564], ["N", 0.8291, 0.4792, 0.8512], ["O", 0.6989, 0.9892, 0.5964], ["Ta", 0.549, 0.5733, 0.6655], ["Ta", 0.5374, 0.7936, 0.5635], ["O", 0.5515, 0.8129, 0.7855], ["Ta", 0.4497, 0.2295, 0.2732], ["O", 0.5356, 0.7222, 0.6313], ["O", 0.9712, 0.566, 0.5672], ["Ca", 0.0544, 0.9575, 0.8141], ["N", 0.0693, 0.3885, 0.5862], ["O", 0.0139, 0.6496, 0.6561], ["Ca", 0.6337, 0.7389, 0.4487], ["Ta", 0.9796, 0.4555, 0.631], ["Ta", 0.9878, 0.091, 0.4193], ["Ta", 0.6396, 0.4359, 0.8495], ["Ta", 0.7733, 0.218, 0.378], ["O", 0.2816, 0.2482, 0.2874], ["O", 0.8985, 0.557, 0.2467], ["Ta", 0.91, 0.7077, 0.7048], ["O", 0.6546, 0.2769, 0.2602], ["Ca", 0.1057, 0.7442, 0.2882], ["O", 0.5908, 0.2936, 0.795], ["N", 0.58, 0.4238, 0.3093], ["O", 0.5576, 0.0788, 0.6859], ["O", 0.804, 0.7927, 0.8158], ["O", 0.9851, 0.0953, 0.7793], ["N", 0.5515, 0.0556, 0.8778], ["N", 0.1033, 0.4613, 0.689], ["O", 0.2187, 0.5438, 0.4192], ["Ca", 0.5527, 0.3011, 0.4415], ["Ta", 0.4176, 0.1267, 0.8326], ["Ca", 0.2448, 0.097, 0.5298], ["Ta", 0.2157, 0.1089, 0.3442], ["O", 0.5029, 0.2743, 0.8856], ["O", 0.615, 0.5156, 0.6098], ["N", 0.3582, 0.0678, 0.3117], ["O", 0.346, 0.4336, 0.6174], ["Ca", 0.7573, 0.1473, 0.242], ["N", 0.2008, 0.4023, 0.7792], ["N", 0.0796, 0.7029, 0.4669], ["O", 0.3416, 0.2143, 0.3948], ["Ca", 0.159, 0.5534, 0.5141], ["N", 0.6096, 0.1196, 0.4215], ["N", 0.9078, 0.7816, 0.537], ["Ta", 0.6967, 0.0997, 0.4794], ["Ta", 0.1939, 0.8705, 0.4291], ["Ta", 0.6486, 0.7102, 0.7779], ["O", 0.9821, 0.2333, 0.2318], ["O", 0.5534, 0.5195, 0.801], ["N", 0.9396, 0.1701, 0.6653], ["N", 0.5672, 0.6561, 0.5314], ["N", 0.1986, 0.2537, 0.6996], ["Ta", 0.1369, 0.2886, 0.6289], ["Ca", 0.6351, 0.3072, 0.7118], ["Ta", 0.5376, 0.5512, 0.343], ["N", 0.8144, 0.9254, 0.3854], ["O", 0.348, 0.769, 0.7133], ["N", 0.7097, 0.7247, 0.3162], ["O", 0.3564, 0.7352, 0.5508], ["Ca", 0.6919, 0.3825, 0.5671], ["O", 0.4916, 0.392, 0.7007], ["O", 0.4622, 0.3193, 0.5261], ["O", 0.0359, 0.8295, 0.7482], ["O", 0.1883, 0.5963, 0.3033], ["O", 0.5305, 0.5119, 0.4125], ["N", 0.7864, 0.3088, 0.6399], ["O", 0.318, 0.1996, 0.7909], ["O", 0.323, 0.0043, 0.4703], ["Ca", 0.1253, 0.3535, 0.2947], ["O", 0.3478, 0.4985, 0.3335], ["O", 0.7285, 0.3678, 0.3776], ["O", 0.2558, 0.8028, 0.3717], ["N", 0.506, 0.7584, 0.3697], ["N", 0.8372, 0.5237, 0.7365], ["Ta", 0.8895, 0.6572, 0.4818], ["Ta", 0.4356, 0.4651, 0.5508], ["N", 0.0776, 0.9447, 0.4021], ["O", 0.1173, 0.6066, 0.7856], ["Ta", 0.9197, 0.4768, 0.7898], ["N", 0.8743, 0.1924, 0.437], ["O", 0.8903, 0.2968, 0.7692], ["Ta", 0.6703, 0.8776, 0.3334], ["O", 0.6342, 0.911, 0.4987], ["O", 0.696, 0.9721, 0.7095], ["Ca", 0.8994, 0.9658, 0.5942], ["O", 0.3957, 0.18, 0.204], ["O", 0.9408, 0.8265, 0.6416], ["N", 0.0941, 0.2015, 0.3653], ["O", 0.7522, 0.4712, 0.489], ["O", 0.6438, 0.5719, 0.8982], ["O", 0.8854, 0.3457, 0.316], ["O", 0.2912, 0.4406, 0.5096], ["O", 0.9014, 0.6331, 0.3366], ["Ta", 0.7414, 0.1083, 0.6539], ["Ta", 0.2977, 0.6521, 0.3628], ["Ta", 0.0213, 0.7601, 0.5898], ["N", 0.7129, 0.6921, 0.7094], ["Ta", 0.5104, 0.9253, 0.7358], ["O", 0.4137, 0.5651, 0.7217], ["Ca", 0.2753, 0.3666, 0.4279], ["H", 0.0154, 0.2029, 0.2033], ["H", 0.6498, 0.8346, 0.2335], ["H", 0.3015, 0.1211, 0.1916], ["H", 0.8863, 0.5152, 0.2134], ["H", 0.5375, 0.0552, 0.9163], ["H", 0.7166, 0.6679, 0.9013], ["H", 0.5326, 0.959, 0.8669], ["H", 0.6551, 0.1238, 0.8712]]}, "structure_after_r2scan": {"lattice_angstrom": [[11.0, 0.0, 0.0], [-5.5, 9.526, 0.0], [0.0, 0.0, 26.167]], "sites_fractional": [["Mo", 0.2606, 0.7041, 0.0534], ["S", 0.9276, 0.3711, 0.9936], ["S", 0.928, 0.3715, 0.1134], ["Mo", 0.428, 0.0379, 0.0531], ["S", 0.0938, 0.7028, 0.9931], ["S", 0.0941, 0.7052, 0.1128], ["Mo", 0.2619, 0.2051, 0.0525], ["S", 0.9265, 0.8709, 0.9929], ["S", 0.9281, 0.8707, 0.1125], ["Mo", 0.4277, 0.5381, 0.0529], ["S", 0.0941, 0.2046, 0.9933], ["S", 0.0957, 0.2043, 0.1125], ["Mo", 0.5945, 0.8713, 0.0541], ["S", 0.2605, 0.5376, 0.9935], ["S", 0.2611, 0.5377, 0.113], ["Mo", 0.5944, 0.3717, 0.0531], ["S", 0.2619, 0.038, 0.9927], ["S", 0.2585, 0.0354, 0.1111], ["Mo", 0.7608, 0.7042, 0.0531], ["S", 0.4283, 0.3723, 0.993], ["S", 0.4277, 0.3721, 0.1123], ["Mo", 0.9279, 0.0377, 0.0532], ["S", 0.5944, 0.706, 0.9939], ["S", 0.5944, 0.7038, 0.1132], ["Mo", 0.7616, 0.205, 0.0536], ["S", 0.4281, 0.8702, 0.994], ["S", 0.427, 0.8714, 0.1133], ["Mo", 0.9275, 0.5374, 0.0535], ["S", 0.5957, 0.2052, 0.9937], ["S", 0.5946, 0.2048, 0.1128], ["Mo", 0.0934, 0.8701, 0.0521], ["S", 0.7621, 0.5379, 0.9936], ["S", 0.7605, 0.5376, 0.1131], ["Mo", 0.0943, 0.3711, 0.0534], ["S", 0.7606, 0.0376, 0.994], ["S", 0.762, 0.0386, 0.1136], ["O", 0.6432, 0.1892, 0.5228], ["Ta", 0.1964, 0.5575, 0.7386], ["O", 0.1021, 0.1418, 0.4755], ["Ta", 0.8906, 0.7874, 0.3611], ["O", 0.18, 0.9011, 0.5892], ["Ta", 0.2997, 0.3372, 0.7512], ["Ta", 0.9885, 0.2256, 0.7405], ["O", 0.0318, 0.901, 0.3111], ["O", 0.8213, 0.6974, 0.4299], ["O", 0.4069, 0.996, 0.7803], ["Ta", 0.7678, 0.4281, 0.3095], ["O", 0.7066, 0.0588, 0.3296], ["O", 0.0911, 0.1371, 0.5901], ["O", 0.2104, 0.9789, 0.8601], ["O", 0.6641, 0.8934, 0.2584], ["N", 0.7909, 0.4593, 0.8511], ["O", 0.6705, 0.9783, 0.5965], ["Ta", 0.5144, 0.5601, 0.6678], ["Ta", 0.513, 0.7803, 0.5634], ["O", 0.5049, 0.7983, 0.785], ["Ta", 0.4447, 0.2206, 0.2743], ["O", 0.5093, 0.7113, 0.6319], ["O", 0.9494, 0.5678, 0.568], ["Ca", 0.0042, 0.9367, 0.82], ["N", 0.0351, 0.3763, 0.5866], ["O", 0.9793, 0.637, 0.6597], ["Ca", 0.6297, 0.7231, 0.4523], ["Ta", 0.9481, 0.4468, 0.6308], ["Ta", 0.9804, 0.0785, 0.4209], ["Ta", 0.6011, 0.4157, 0.8494], ["Ta", 0.7664, 0.2034, 0.3796], ["O", 0.2776, 0.2403, 0.2887], ["O", 0.8897, 0.5472, 0.2499], ["Ta", 0.8702, 0.6928, 0.7082], ["O", 0.6479, 0.265, 0.2631], ["Ca", 0.0994, 0.7339, 0.2901], ["O", 0.5478, 0.2775, 0.7942], ["N", 0.5725, 0.4103, 0.312], ["O", 0.5208, 0.0632, 0.6822], ["O", 0.7526, 0.7789, 0.8217], ["O", 0.9492, 0.0806, 0.781], ["N", 0.5202, 0.0376, 0.8715], ["N", 0.0705, 0.4462, 0.6881], ["O", 0.2063, 0.5282, 0.4217], ["Ca", 0.5428, 0.2835, 0.4454], ["Ta", 0.3756, 0.1078, 0.8323], ["Ca", 0.2215, 0.0805, 0.5346], ["Ta", 0.2086, 0.0947, 0.3446], ["O", 0.4687, 0.252, 0.8861], ["O", 0.5822, 0.4984, 0.6135], ["N", 0.3453, 0.0525, 0.3099], ["O", 0.3142, 0.4235, 0.6197], ["Ca", 0.7589, 0.1388, 0.2482], ["N", 0.1633, 0.3893, 0.7791], ["N", 0.0708, 0.6936, 0.4696], ["O", 0.334, 0.1986, 0.3957], ["Ca", 0.1392, 0.5383, 0.5137], ["N", 0.5973, 0.0995, 0.4197], ["N", 0.9044, 0.7888, 0.5398], ["Ta", 0.6803, 0.0842, 0.4796], ["Ta", 0.1885, 0.862, 0.4333], ["Ta", 0.6035, 0.6958, 0.7803], ["O", 0.9818, 0.2237, 0.2306], ["O", 0.5134, 0.506, 0.8039], ["N", 0.907, 0.1515, 0.6666], ["N", 0.5419, 0.6395, 0.5331], ["N", 0.1641, 0.2405, 0.7009], ["Ta", 0.1053, 0.2802, 0.6304], ["Ca", 0.5973, 0.2906, 0.7111], ["Ta", 0.5272, 0.5375, 0.3462], ["N", 0.8064, 0.9099, 0.3892], ["O", 0.3102, 0.7533, 0.7097], ["N", 0.7041, 0.7073, 0.321], ["O", 0.3325, 0.7229, 0.5506], ["Ca", 0.6576, 0.3639, 0.5685], ["O", 0.4567, 0.3795, 0.7034], ["O", 0.4378, 0.3049, 0.5294], ["O", 0.9901, 0.8085, 0.7542], ["O", 0.1811, 0.5872, 0.306], ["O", 0.5241, 0.4976, 0.4148], ["N", 0.7572, 0.2975, 0.6404], ["O", 0.276, 0.1863, 0.7946], ["O", 0.3128, 0.9953, 0.4759], ["Ca", 0.1197, 0.3437, 0.2963], ["O", 0.3351, 0.4823, 0.3383], ["O", 0.7249, 0.3565, 0.3809], ["O", 0.2543, 0.7928, 0.3775], ["N", 0.4987, 0.7402, 0.3719], ["N", 0.7966, 0.5065, 0.7377], ["Ta", 0.8847, 0.6492, 0.4899], ["Ta", 0.41, 0.4501, 0.5541], ["N", 0.0727, 0.9356, 0.4048], ["O", 0.0819, 0.5927, 0.7855], ["Ta", 0.8841, 0.4614, 0.7896], ["N", 0.8605, 0.1758, 0.4395], ["O", 0.8536, 0.2818, 0.7683], ["Ta", 0.665, 0.8616, 0.3365], ["O", 0.6172, 0.8949, 0.4996], ["O", 0.6618, 0.9662, 0.7125], ["Ca", 0.8724, 0.9567, 0.5958], ["O", 0.41, 0.1928, 0.2021], ["O", 0.9101, 0.8179, 0.6458], ["N", 0.0833, 0.187, 0.3662], ["O", 0.7337, 0.4681, 0.4937], ["O", 0.6048, 0.5471, 0.9015], ["O", 0.8751, 0.3278, 0.3166], ["O", 0.2665, 0.4231, 0.5121], ["O", 0.8988, 0.62, 0.3405], ["Ta", 0.7102, 0.0951, 0.6546], ["Ta", 0.289, 0.6384, 0.3659], ["Ta", 0.0041, 0.7601, 0.5966], ["N", 0.6761, 0.6791, 0.713], ["Ta", 0.4692, 0.9119, 0.7334], ["O", 0.3804, 0.5533, 0.7241], ["Ca", 0.2671, 0.3532, 0.43], ["H", 0.0189, 0.1892, 0.2047], ["H", 0.6704, 0.8252, 0.2372], ["H", 0.3146, 0.1326, 0.191], ["H", 0.8703, 0.5053, 0.2164], ["H", 0.5149, 0.0376, 0.9103], ["H", 0.6608, 0.6464, 0.8947], ["H", 0.5001, 0.9413, 0.8595], ["H", 0.6213, 0.1073, 0.8616]]}, "definitions": "The barrier for holes is the channel's valence edge less the insulator's, and that for electrons is the insulator's conduction edge less the channel's. By our own rule, the glass's valence edge passes over one filled level for every 20 anions, which in oxides usually puts it 0.2 to 0.7 eV under the highest, and with nitrogen can put it further. Its conduction edge passes over up to as many empty levels that are spread over fewer than ten atoms.", "run_times": ["r²SCAN and HSE06 on the channel in our DFT code, 2 runs (3 to 12 atoms): 8 to 30 s each on 16 vCPUs (AMD EPYC, Intel Xeon).", "melt, quench and vibrations of the glass with PET-MAD, 6 runs (103 atoms): 1,207 to 2,504 s each on 4 vCPUs (AMD EPYC, Intel Xeon).", "r²SCAN relaxation of the glass in our DFT code, 6 runs (103 atoms): 112 to 318 s each on 16 vCPUs (AMD EPYC, Intel Xeon).", "levels of the glass in our DFT code, once with HSE06 and twice with dielectric-dependent PBE0, 6 runs (103 atoms): 246 to 1,634 s each on 16 vCPUs (AMD EPYC, Intel Xeon).", "melt and quench of the film with PET-MAD, 16 runs (123 atoms): 855 to 2,671 s each on 4 vCPUs (AMD EPYC, Intel Xeon).", "relaxation of the sheet on the film with PET-MAD and D3, 16 runs (159 atoms): 214 to 642 s each on 4 vCPUs (AMD EPYC, Intel Xeon).", "r²SCAN+rVV10 relaxation of the stack in our DFT code, 16 runs (159 atoms): 57 to 133 s each on 16 vCPUs (AMD EPYC, Intel Xeon)."]}